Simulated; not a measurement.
{"formula": "W2AlB2", "space_group": "P4/mbm", "property": "Bader charges", "method": {"name": "r²SCAN, with Bader's analysis of the density", "program": "our DFT code", "known_error": "In our tests on over 100 crystals, our DFT code's and VASP's mean charges of an element differed by 0.01 e in the median, and by about 0.3 e at most, in perchlorates, where our DFT code's match a calculation with all the electrons."}, "notes": ["A Bader charge is not an oxidation state: in a salt it's usually smaller, and in an alloy it also counts how the atoms share the space.", "Our own script averages the atoms' charges, and gives any maximum of the density on a bond between two like atoms of a non-metal or metalloid to those atoms.", "Electrons between the atoms, as in an electride, count as an atom's unless the density has a maximum there.", "The values leave out spin–orbit coupling."], "values": {"mean_charges_e": {"W": 0.17, "Al": 2.25, "B": -1.3}, "mean_basin_volumes_Å3": {"W": 15.2, "Al": 4.1, "B": 9.9}}, "structure": {"cell": {"a": 5.859, "c": 3.158}, "sites": [["W", "4g", 0.1748, 0.6748, 0], ["Al", "2b", 0, 0, 0.5], ["B", "4h", 0.3865, 0.8865, 0.5]], "relaxed_in": "r²SCAN", "starting_structure": "a calculated one from the Open Quantum Materials Database"}, "ground_state": {"method": "r²SCAN", "program": "our DFT code", "energy_above_hull_meV_per_atom": 4, "magnetic_order": "none"}, "run_times": {"this_property": ["Our DFT code, r²SCAN single point with Bader charges (10 atoms, 784 k-points): 32 s on 4 vCPUs (AMD EPYC)."]}}